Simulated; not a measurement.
{"film": "Ni2Si", "face": "δ-Ni₂Si(100)", "precursor": "Ni(CH2CHCH2)2", "co_reactants": ["SiH4", "H2"], "about": "A calculated cycle of thermal atomic layer deposition (ALD), in growth on one face of the film itself, so it says nothing of nucleation on another material. Its values are calculated, and use a measurement only where they say so. The precursor and the process may never have been tried, and volatility wasn't calculated. * marks an adsorbed species, (g) a gas and (s) a solid. Formulas show which atoms are joined, and no multiple bonds.", "caveat": "In rev-vdW-DF2's tests of this slab with Cl, CO and an adatom, a finer k-mesh than the energies' moved an energy of adsorption by up to 0.007 eV (0.5%), a wider cell (where the site was the same) by 0.009 eV (0.7%), and more held layers by 0.07 eV (5.0%), where the percentages are of those energies' mean size. The film is taken to be this form of the crystal, though it may grow in another, or be amorphous.", "series": ["Thermal ALD on δ-Ni₂Si(100) with SiH4 and then H2, in which the metal's precursor changes", "Thermal ALD on δ-Ni₂Si(100) from Ni(CH2CHCH2)2, in which the co-reactant changes", "Thermal ALD from Ni(CH2CHCH2)2 and SiH4 and then H2, in which the film or its face changes"], "conditions": "Ni(CH2CHCH2)2 at 10 Pa for 2 s, then SiH4 at 100 Pa for 10 s, then H2 at 100 Pa for 10 s, each followed by 5 s in vacuum.", "method": {"slab": "The slab was cut from the crystal at rev-vdW-DF2's lattice (a = 5.016, b = 3.715, c = 7.040 Å), and is 6.9 Å thick, with its lowest 44% of atoms held and Ni outermost. In rev-vdW-DF2 it had the lowest surface energy, by only 1 to 3%, of 57 endings of 9 low-index faces that aren't polar, each in its smallest cell, at chemical potentials midway between those of the film's equilibria with its two neighbouring solids.", "dft": "Plane-wave PAW DFT in our DFT code. Each adsorbed fragment and each step was calculated alone on a slab about 11 to 14 Å wide. Learned potentials proposed poses and paths, and rev-vdW-DF2 gave the structures and the adsorbates' harmonic vibrations. r²SCAN+rVV10, optB88-vdW and RPBE are single points on those. optB88-vdW is close kin to rev-vdW-DF2, so their agreement shows little. RPBE has no dispersion, and can leave a molecule unbound on those structures, which acts as a false barrier to its landing, so its kinetics means little for bulky precursors.", "network": "The steps were listed by rule: the loss of each ligand, the scissions of small fragments, chosen transfers of H and of ligands, and the ways to volatile products. A step outside that list may be faster. A metal complex or silane that any of our cycles doses is taken only in the pose in which it lands, even where a step makes it on the face. Some have a form that is lower by 0.2 to about 2 eV, so such a step can be far too slow. A larger ligand breaks down only by the one or two routes that a rough search with the learned potential PET-MAD found easiest, and takes H in one order. That choice matters: for one Ru precursor, adding other cycles' carbon fragments cut the growth 7 to 600 times, and the precursor's own deposition thousands of times.", "rates": "Harmonic transition-state theory, on the adsorbates' own modes less a saddle's lowest, with those under 50 cm⁻¹ raised to that, and ideal gases with their full entropy. There's no tunnelling, and equivalent paths count once. Diffusion and a molecule's landing in its adsorbed state are assumed to have no barrier. An atom joins or leaves a solid, with no barrier, as a bare adatom. On a flat face a lone one usually lies well above the solid, so the last ligand may leave more easily at a real step or island. A metal atom can also do so with one of the face's O, as at a kink, and in a further run with one halogen. Either can give etching, which may or may not be real. Where DFT's layers of a compound film's own elements, or of Al or Zn, gather into islands, atoms also pass straight between those and the solids, which can speed etching as well as growth, though a step's values are a lone adatom's. Other atoms first have to leave theirs.", "simulation": "Our own mean-field rate equations, with 15 sites a nm² and nothing fitted to measurements, ran from the clean face for up to 100 cycles. Residues can go on building up for thousands, so even a growth that isn't marked as still changing may later fall, or stop. By-products never return, one with a metal, Si or B but no C or H leaves no faster than its vapour pressure in that functional allows (where it isn't also a reactant, and the calculated solids and 100 Pa of O2 can make it up; RPBE's is often many powers of ten above the others', and can give false etching), and the face keeps its structure. In a cycle, residues stay on top and block the face, and a solid that their chemical potentials favour is only noted. The precursor was also run by itself, on the steps that all its cycles on this face share, and once more with its metal's carbides, nitrides, oxides and phosphides free to grow and one atomic layer of the film within reach. Any carbon of its own can also become graphite, with no barrier, in a third such run, and in no other. In those three its own O, and its N except on a nitride, are crowded as its other fragments are. No other solid has a surface of its own, so the model can miss the growth of an oxide that ends a real window. The cycles ended sooner only where they repeated exactly, or were very slow to integrate. Any others are marked as still changing if their deposit varied by over 5% plus 0.005 atoms a nm² in the last 30, unless they swing. A swing's mean can depend on the time steps. The metal and each calculated compound of the film's two elements can grow, with no barrier to nucleation or to mixing, though a bare metal atom reaches a compound only through its pure solid, and one atomic layer of the earlier film can react in each cycle, or in the whole of a reactant's run by itself. Many windows rest on that depth. Si or B that nothing takes up stays adsorbed, so its dose limits itself by assumption. Bare foreign adatoms that are under 1e-20 a site name no solid, unless the face also holds islands of them, or bare carbon chains.", "crowding": "A fragment's binding weakens as in DFT's layers of it, or of one with the same two or more atoms other than H, and steeply beyond the densest, which a small cell can make too sharp for a large ligand. Any other, and NH3, is raised by the layer's spreading pressure times its van der Waals footprint, and if it's volatile by at most its binding. Any attraction in DFT's layers is left out, unless single atoms gather into islands. A gas with a calculated vapour pressure counts as volatile above 1e-4 Pa, a sharp switch that can itself start or stop the growth. Only this cycle's own layers lend their curves, so another cycle on this face may crowd the same fragment differently. A molecule that may lie on top of the layer takes almost no room, so one that evaporates slowly can pile up past a layer. A metal complex's saddle is raised as its reactants are, and any other by the mean of its two sides. There are no hydrogen bonds between unlike species, so NH3 and H2O are hindered too much. In 5678 of our rev-vdW-DF2 calculations of a fragment or a saddle in a layer of another, made after this rule was chosen, the mean rise was 0.52 eV, and 0.80 eV by this rule, whose mean error was 0.50 eV (77% of the rises' mean size). 40% of those layers were of O, CO, Cl or F, and 75% on pure metals. A full layer can jam, since a step's products need their whole size in it, which can give a false lack of growth. Growth can be very sensitive to those sizes: making one residue 7% smaller cut one cycle's a hundredfold, and giving fragments that differ only in H their own sizes, in place of one, moved some onsets by over 200 K, in several functionals alike. The model also assumes that H crowds only H, that bare metal atoms crowd only each other, that a co-reactant's own O, N, halogen, Si, B, Al or Zn species crowd only each other (but for O beside a halide or oxide precursor), and that all the rest crowd each other. In DFT's layers those groups do crowd each other. The assumption stands in for a real layer's defects and for reactions on top of it, so the groups' amounts can add up to more than a real face holds. One further run has a single group. Where a layer was calculated in two cells, and its lone fragment binds more strongly in the wider one than in the narrower, that gain is left out, as is any smaller repulsion."}, "checks_against_measurements": ["This model missed our pass mark against published processes (70% of each outcome right, and temperatures within 50 K, better than guessing their median and 75% in order). So did an earlier version, whose cases guided its changes. It ran at its own doses, on flat faces, and is fitted to no case, but wasn't built blind to any. Growth counted, self-limited or not, at any temperature that the paper tried, unless one foreign solid stayed favoured. The figures are rev-vdW-DF2's. Its new cases are too few for a pass. Of 6 processes that grew the metal, it grew it in 3, but all of those are just old cases with one more dose. In 6 that grew an oxide or a nitride, it grew no metal, but nothing else either. For 7 precursors, its temperatures of decomposition were a mean 219 K from the published ones (42% of the absolute temperature; +162 K with its sign), or 120 K (23%; +40 K) if their carbon can become graphite, against 85 K for guessing their median. Many of the published ones are only upper bounds, and one is disputed. On the old cases, which are no test of the changes, it grew the metal in 19 of the 24 that did (RPBE in 4, and rev-vdW-DF2 in 2 if every adsorbate crowds every other), and wrongly in 3 of the 11 that didn't. It was off by 78 K (16%; +58 K) in 18 lowest reported temperatures of growth, against 47 K for guessing, and by 267 K (50%; +255 K) in 8 of decomposition, or 126 K (24%; +37 K) with graphite, against 86 K. Temperatures outside 50 to 650 °C count as those ends, and without graphite 9 of the 15 precursors didn't decompose below 650 °C. Most of the processes that grew the metal burn the ligands of Ru, Rh or Ir, and none confirms the model's growth from a chloride, or of a silicide or an aluminide.", "Against the tabulated enthalpies of 26 whole reactions of 12 precursors (halides, carbonyls and RuO₄), for each molecule of precursor, the mean absolute error was 1.57 eV (47% of the mean size) in rev-vdW-DF2, 1.59 (47%) in r²SCAN+rVV10, 1.94 (57%) in optB88-vdW and 1.76 (52%) in RPBE. Every one was too far uphill in every method, so the methods' spread doesn't show this error. VASP repeated three of them in all but RPBE, and was a further 0.05 to 0.36 eV uphill (2% to 13% of the error). In rev-vdW-DF2, 93 differences between them of over 0.3 eV (5.1 on average) were 15% off, and 95% had the right sign. So rev-vdW-DF2 missed our pass mark (0.5 eV and 15%). For 3 that burn two precursors' ligands, the mean absolute error was 5.53 eV (8.9% of the mean size) in rev-vdW-DF2, 4.46 (7.1%) in r²SCAN+rVV10, 5.67 (9.1%) in optB88-vdW and 4.88 (7.8%) in RPBE. So rev-vdW-DF2 missed our pass mark (the same).", "Against 15 barriers of small molecules on Ru, Rh, Ir and NiAl, derived from measurements (three are those of functionals that match molecular beams, one of them RPBE), the mean absolute error was 0.41 eV (46% of the mean size) in rev-vdW-DF2, 0.50 (55%) in r²SCAN+rVV10, 0.35 (39%) in optB88-vdW and 0.16 (18%) in RPBE. On average rev-vdW-DF2 put the 7 from the gas 0.56 eV (77%) too low, the 5 splittings on the surface 0.29 eV (31%) too low and the 3 recombinations 0.28 eV (22%) too high. In rev-vdW-DF2, 29 differences between them of over 0.2 eV (0.87 on average) were 58% off, and 86% had the right sign. So rev-vdW-DF2 missed our pass mark (0.2 eV and 25%, with differences under 50% off and 85% right in sign). RPBE met it. Trends between faces are barely tested. No measured case had a halogen, a precursor or a large ligand, or was on Mo or a silicide.", "Against 9 binding energies of H, O and small molecules on Ru, Rh and Ir, derived from measurements, the mean absolute error was 0.33 eV (29% of the mean size) in rev-vdW-DF2, 0.49 (43%) in r²SCAN+rVV10, 0.33 (29%) in optB88-vdW and 0.29 (25%) in RPBE. In rev-vdW-DF2, all of them were too strong. RPBE's error is mostly that of NH₃ and two alkanes, which it binds too weakly or not at all. In rev-vdW-DF2, 7 differences between them of over 0.2 eV (0.61 on average) were 25% off, and 100% had the right sign. So rev-vdW-DF2 missed our pass mark (0.2 eV and 25%, with differences under 50% off and 85% right in sign). Trends between faces are barely tested. No measured case had a halogen, a precursor or a large ligand, or was on Mo or a compound."], "this_network": {"fragments": 39, "steps": {"with a saddle": 58}, "layers": 11}, "how_steps_are_given": "Each functional's list is the reaction energy and the barrier (electronic, in eV), and log10 of the rate constant per second at 200, 300 and 400 °C. All are for the bare face, and count from reactants that lie apart, so crowding changes them. A rate is the constant times each reactant's coverage, and a landing's is for one site at its dose's pressure. The bonds and the prefactor are rev-vdW-DF2's, and the prefactor goes with the electronic barrier at 300 °C. The lists of fastest steps rank only scissions, chosen transfers and desorption, and not additions or most other reverse steps, which may be faster.", "cycle": {"simulation": "rev-vdW-DF2's at 100 °C", "outcome": "self-limited growth, off the film's composition", "its last cycle's balance for each Ni atom, to two figures, without traces but with side reactions, which an endless supply of gas can make huge": "Ni(CH2CHCH2)2(g) + 2 SiH4(g) → NiSi2(s) + 0.38 CH3CH2CH3(g) + 1.5 CH3CHCH2(g) + 0.1 CH2CCH2(g) + 2.7 H2(g)", "route": "One closed route along that cycle's net flows, for one unit of NiSi2. Others run beside it, so its net reaction needn't be the balance. On balance this route takes up no H2.", "net": {"reaction": "Ni(CH2CHCH2)2(g) + 2 SiH4(g) → NiSi2(s) + 2 CH3CHCH2(g) + 3 H2(g)", "electronic energy, and free energy at 200, 300 and 400 °C with each gas at 1 bar, in eV": {"rev-vdW-DF2": [-3.09, -4.19, -4.44, -4.69], "r²SCAN+rVV10": [-3.17, -4.27, -4.52, -4.77], "optB88-vdW": [-2.78, -3.89, -4.13, -4.38], "RPBE": [-2.64, -3.75, -3.99, -4.24]}, "agreement": "The functionals agree on the sign at 300 °C, where they differ by up to 0.53 eV, or 12% of its mean size.", "by_other_methods": {"about": "Enthalpy at 298 K, partly from measurement. The gases and the solid's free atoms are in each method, in Gaussians, with rev-vdW-DF2's vibrations. The atoms condense by their elements' measured enthalpies of sublimation (CRC Handbook, 2000), and a compound forms from its elements in rev-vdW-DF2. It has no spin–orbit coupling, whose lowering of a heavy atom would put deposition further downhill. No rate or simulation uses it. Against the tabulated enthalpies of 12 reductions of gaseous halides and oxides by H₂, the mean absolute error was 0.46 eV (20% of the mean size) in ωB97M-V, 0.55 (23%) in ωB97M(2) and 0.35 (15%) in CCSD(T). So ωB97M-V missed our pass mark (0.5 eV and 15%). On the 26 reactions by which the slabs' methods were checked, the mean absolute error was 0.72 eV (21% of the mean size) in ωB97M-V, 0.85 (25%) in ωB97M(2) and 0.32 (9.4%) in CCSD(T). On the 3 that burn ligands, the mean absolute error was 1.68 eV (2.7% of the mean size) in ωB97M-V, 1.68 (2.7%) in ωB97M(2) and 0.32 (2.1%) in CCSD(T) (on the 1 that gave a value). No scored case had Rh or Ir. The double hybrid ωB97M(2) can break down on Ni and Co complexes: it gives 4.0 eV for Ni(CO)4 → Ni + 4 CO, over twice CCSD(T)'s 1.9. No scored case had Co.", "enthalpy_at_25_°C_eV": {"CCSD(T)": -3.02, "ωB97M-V": -3.65, "ωB97M(2)": -1.92}}}, "doses": [{"dose": "Ni(CH2CHCH2)2", "sum": "NiSi2(s) + Ni(CH2CHCH2)2(g) → 2 NiSi(s) + CH3CHCH2(g) + CH2CHCH*", "steps": [{"step": "Ni(CH2CHCH2)2(g) → Ni(CH2CHCH2)2*", "rev-vdW-DF2": [-3.05, 0.0, 3.8, 3.8, 3.8], "r²SCAN+rVV10": [-3.36, 0.0, 3.8, 3.8, 3.8], "optB88-vdW": [-2.93, 0.0, 3.8, 3.8, 3.8], "RPBE": [-1.37, 0.0, 3.8, 3.8, 3.8]}, {"step": "Ni(CH2CHCH2)2* → Ni(CH2CHCH2)* + CH2CHCH2*", "rev-vdW-DF2": [-0.34, 0.34, 9.6, 10.2, 10.6], "r²SCAN+rVV10": [-0.39, 0.33, 9.6, 10.2, 10.7], "optB88-vdW": [-0.33, 0.35, 9.4, 10.1, 10.5], "RPBE": [-0.48, 0.32, 9.8, 10.4, 10.8], "bonds_at_the_saddle": "Ni–C 2.66 Å", "log10_prefactor": 13.1}, {"step": "Ni(CH2CHCH2)* → Ni* + CH2CHCH2*", "rev-vdW-DF2": [0.02, 0.28, 10.0, 10.5, 10.9], "r²SCAN+rVV10": [0.21, 0.4, 8.8, 9.5, 10.0], "optB88-vdW": [-0.09, 0.2, 10.9, 11.3, 11.5], "RPBE": [-0.12, 0.23, 10.6, 11.0, 11.3], "bonds_at_the_saddle": "Ni–C 2.62 Å", "log10_prefactor": 13.0}, {"step": "CH2CHCH2* → CH2CHCH* + H*", "rev-vdW-DF2": [0.63, 0.92, 4.5, 5.9, 7.0], "r²SCAN+rVV10": [0.54, 0.92, 4.5, 5.9, 7.0], "optB88-vdW": [0.7, 0.98, 3.8, 5.3, 6.5], "RPBE": [0.73, 1.1, 2.5, 4.3, 5.6], "bonds_at_the_saddle": "C–H 1.99 Å", "log10_prefactor": 14.0}, {"step": "CH2CHCH2* + H* → CH3CHCH2*", "rev-vdW-DF2": [-0.22, 0.45, 8.0, 8.8, 9.4], "r²SCAN+rVV10": [-0.21, 0.44, 8.2, 9.0, 9.6], "optB88-vdW": [-0.3, 0.48, 7.7, 8.6, 9.2], "RPBE": [-0.34, 0.48, 7.7, 8.6, 9.2], "bonds_at_the_saddle": "C–H 1.58 Å", "log10_prefactor": 12.8}, {"step": "CH3CHCH2* → CH3CHCH2(g)", "rev-vdW-DF2": [1.38, 1.38, 3.0, 5.4, 7.0], "r²SCAN+rVV10": [1.55, 1.55, 1.2, 3.9, 5.8], "optB88-vdW": [1.37, 1.37, 3.1, 5.5, 7.1], "RPBE": [0.62, 0.62, 11.1, 12.1, 12.7], "log10_prefactor": 17.5}, {"step": "Ni* → Ni(s)", "reaction_energy_eV": {"rev-vdW-DF2": -0.06, "r²SCAN+rVV10": -0.2, "optB88-vdW": -0.02, "RPBE": 0.08}}, {"step": "NiSi2(s) → NiSi(s) + Si*", "times": "2", "reaction_energy_eV": {"rev-vdW-DF2": -0.44, "r²SCAN+rVV10": -0.28, "optB88-vdW": -0.45, "RPBE": -0.49}}, {"step": "1/2 Ni(s) + Si* → 1/2 NiSi2(s)", "times": "2", "reaction_energy_eV": {"rev-vdW-DF2": -0.05, "r²SCAN+rVV10": -0.16, "optB88-vdW": -0.03, "RPBE": 0.04}}]}, {"dose": "SiH4", "sum": "2 NiSi(s) + CH2CHCH* + 2 SiH4(g) → 2 NiSi2(s) + CH3CHCH2(g) + 3 H2(g)", "steps": [{"step": "SiH4(g) → SiH4*", "times": "2", "rev-vdW-DF2": [-1.7, 0.0, 5.2, 5.1, 5.1], "r²SCAN+rVV10": [-2.01, 0.0, 5.2, 5.1, 5.1], "optB88-vdW": [-1.55, 0.0, 5.2, 5.1, 5.1], "RPBE": [-1.1, 0.0, 5.2, 5.1, 5.1]}, {"step": "SiH4* → SiH3* + H*", "times": "2", "rev-vdW-DF2": [-0.44, 0.1, 12.1, 12.2, 12.3], "r²SCAN+rVV10": [-0.53, 0.15, 11.6, 11.8, 12.0], "optB88-vdW": [-0.3, 0.09, 12.2, 12.3, 12.4], "RPBE": [-0.38, 0.02, 13.0, 13.0, 13.0], "bonds_at_the_saddle": "Si–H 2.10 Å", "log10_prefactor": 13.1}, {"step": "SiH3* → SiH2* + H*", "times": "2", "rev-vdW-DF2": [0.37, 0.37, 9.9, 10.5, 11.0], "r²SCAN+rVV10": [0.43, 0.43, 9.4, 10.1, 10.7], "optB88-vdW": [0.39, 0.41, 9.6, 10.3, 10.8], "RPBE": [0.35, 0.37, 9.9, 10.5, 11.0], "bonds_at_the_saddle": "Si–H 2.37 Å", "log10_prefactor": 13.8}, {"step": "SiH2* → SiH* + H*", "times": "2", "rev-vdW-DF2": [0.03, 0.34, 10.3, 10.8, 11.2], "r²SCAN+rVV10": [0.02, 0.41, 9.5, 10.2, 10.7], "optB88-vdW": [0.06, 0.37, 9.9, 10.5, 10.9], "RPBE": [-0.06, 0.3, 10.6, 11.1, 11.5], "bonds_at_the_saddle": "Si–H 2.30 Å", "log10_prefactor": 13.8}, {"step": "SiH* → Si* + H*", "times": "2", "rev-vdW-DF2": [-0.02, 0.22, 11.4, 11.7, 12.0], "r²SCAN+rVV10": [0.17, 0.29, 10.7, 11.1, 11.5], "optB88-vdW": [0.01, 0.29, 10.7, 11.2, 11.5], "RPBE": [-0.05, 0.37, 9.9, 10.5, 10.9], "bonds_at_the_saddle": "Si–H 1.91 Å", "log10_prefactor": 13.7}, {"step": "CH2CHCH* + H* → CH2CHCH2*", "rev-vdW-DF2": [-0.63, 0.29, 10.4, 11.0, 11.3], "r²SCAN+rVV10": [-0.54, 0.37, 9.5, 10.2, 10.7], "optB88-vdW": [-0.7, 0.28, 10.5, 11.0, 11.3], "RPBE": [-0.73, 0.37, 9.6, 10.3, 10.7], "bonds_at_the_saddle": "C–H 1.99 Å", "log10_prefactor": 13.5}, {"step": "CH2CHCH2* + H* → CH3CHCH2*", "values": "as above"}, {"step": "CH3CHCH2* → CH3CHCH2(g)", "values": "as above"}, {"step": "NiSi(s) + Si* → NiSi2(s)", "times": "2", "reaction_energy_eV": {"rev-vdW-DF2": 0.44, "r²SCAN+rVV10": 0.28, "optB88-vdW": 0.45, "RPBE": 0.49}}, {"step": "2 H* → H2*", "times": "3", "rev-vdW-DF2": [-0.04, 0.4, 9.3, 10.1, 10.7], "r²SCAN+rVV10": [-0.05, 0.37, 9.7, 10.4, 10.9], "optB88-vdW": [-0.09, 0.4, 9.4, 10.2, 10.7], "RPBE": [-0.01, 0.47, 8.7, 9.6, 10.2], "bonds_at_the_saddle": "H–H 1.59 Å", "log10_prefactor": 13.7}, {"step": "H2* → H2(g)", "times": "3", "rev-vdW-DF2": [0.58, 0.58, 9.0, 9.9, 10.6], "r²SCAN+rVV10": [0.73, 0.73, 7.4, 8.6, 9.5], "optB88-vdW": [0.52, 0.52, 9.7, 10.5, 11.1], "RPBE": [0.37, 0.37, 11.2, 11.7, 12.1], "log10_prefactor": 15.0}]}]}, "competing_reactions": {"fastest_steps_of_each_reactant_and_ligand": {"Ni(CH2CHCH2)2*": [{"step": "Ni(CH2CHCH2)2* → Ni(CH2CHCH2)* + CH2CHCH2*", "values": "as above"}, {"step": "Ni(CH2CHCH2)2* → Ni(CH2CHCH2)(CH2CHCH)* + H*", "rev-vdW-DF2": [0.28, 0.75, 6.2, 7.4, 8.2], "r²SCAN+rVV10": [0.25, 0.75, 6.2, 7.4, 8.2], "optB88-vdW": [0.36, 0.83, 5.4, 6.7, 7.7], "RPBE": [0.33, 0.82, 5.5, 6.8, 7.7], "bonds_at_the_saddle": "C–H 1.81 Å", "log10_prefactor": 14.0}, {"step": "Ni(CH2CHCH2)2* + H* → Ni(CH2CHCH2)* + CH3CHCH2*", "rev-vdW-DF2": [-0.56, 0.81, 4.2, 5.7, 6.8], "r²SCAN+rVV10": [-0.59, 0.91, 3.2, 4.8, 6.0], "optB88-vdW": [-0.64, 0.78, 4.5, 6.0, 7.0], "RPBE": [-0.82, 0.84, 3.8, 5.4, 6.5], "bonds_at_the_saddle": "Ni–C 2.14 Å, C–H 1.65 Å", "log10_prefactor": 12.8}, {"step": "Ni(CH2CHCH2)2* → Ni(CH2CHCH2)2(g)", "rev-vdW-DF2": [3.05, 3.05, -14.1, -8.5, -4.6], "r²SCAN+rVV10": [3.36, 3.36, -17.5, -11.3, -7.0], "optB88-vdW": [2.93, 2.93, -12.8, -7.4, -3.7], "RPBE": [1.37, 1.37, 3.8, 6.3, 8.0], "log10_prefactor": 18.3}], "SiH4*": [{"step": "SiH4* → SiH3* + H*", "values": "as above"}, {"step": "SiH4* → SiH4(g)", "rev-vdW-DF2": [1.7, 1.7, -2.0, 1.0, 3.2], "r²SCAN+rVV10": [2.01, 2.01, -5.3, -1.7, 0.8], "optB88-vdW": [1.55, 1.55, -0.4, 2.4, 4.3], "RPBE": [1.1, 1.1, 4.4, 6.3, 7.6], "log10_prefactor": 16.0}], "H2*": [{"step": "H2* → 2 H*", "rev-vdW-DF2": [0.04, 0.44, 9.3, 10.0, 10.5], "r²SCAN+rVV10": [0.05, 0.41, 9.6, 10.2, 10.7], "optB88-vdW": [0.09, 0.48, 8.9, 9.6, 10.2], "RPBE": [0.01, 0.48, 8.9, 9.7, 10.2], "bonds_at_the_saddle": "H–H 1.59 Å", "log10_prefactor": 13.9}, {"step": "H2* → H2(g)", "values": "as above"}], "CH2CHCH2*": [{"step": "CH2CHCH2* → CH2CHCH* + H*", "values": "as above"}, {"step": "CH2CHCH2* → CH2CCH2* + H*", "rev-vdW-DF2": [0.74, 1.2, 1.6, 3.5, 4.9], "r²SCAN+rVV10": [0.72, 1.16, 2.0, 3.9, 5.2], "optB88-vdW": [0.85, 1.36, -0.1, 2.1, 3.7], "RPBE": [0.84, 1.43, -0.9, 1.5, 3.1], "bonds_at_the_saddle": "C–H 1.89 Å", "log10_prefactor": 14.1}, {"step": "CH2CHCH2* → CH2CH* + CH2*", "rev-vdW-DF2": [0.84, 1.21, 0.1, 2.2, 3.8], "r²SCAN+rVV10": [0.72, 1.18, 0.4, 2.5, 4.0], "optB88-vdW": [0.83, 1.28, -0.6, 1.6, 3.3], "RPBE": [0.9, 1.32, -1.1, 1.3, 2.9], "bonds_at_the_saddle": "C–C 2.10 Å", "log10_prefactor": 12.9}]}, "the_precursor_alone": {"about": "One dose and purge of the precursor on the clean face at 400 °C, in rev-vdW-DF2's simulation.", "gases_given_off_less_taken_up_per_nm2": {"CH2CCH2(g)": 200000, "Ni(CH2CHCH2)2(g)": -170000, "CH3CHCH2(g)": 150000, "H2(g)": 25000, "C2H2(g)": 520, "C2H4(g)": 26, "CH4(g)": 13}, "left_on_each_nm2": {"Ni*": 3.9, "C2*": 3.6}, "one_of_its_routes": "Ni(CH2CHCH2)2(g) → Ni(s) + CH3CHCH2(g) + CH2CCH2(g)", "steps": [{"step": "Ni(CH2CHCH2)2(g) → Ni(CH2CHCH2)2*", "values": "as above"}, {"step": "Ni(CH2CHCH2)2* → Ni(CH2CHCH2)* + CH2CHCH2*", "values": "as above"}, {"step": "CH2CHCH2* → CH2CCH2* + H*", "values": "as above"}, {"step": "Ni(CH2CHCH2)* + H* → Ni* + CH3CHCH2*", "note": "Its top is the highest of several saddles.", "rev-vdW-DF2": [-0.2, 0.44, 8.1, 9.0, 9.6], "r²SCAN+rVV10": [0.0, 0.43, 8.3, 9.1, 9.7], "optB88-vdW": [-0.39, 0.49, 7.7, 8.6, 9.2], "RPBE": [-0.45, 0.47, 7.8, 8.7, 9.3], "bonds_at_the_saddle": "Ni–C 2.01 Å, C–H 1.52 Å", "log10_prefactor": 12.9}, {"step": "CH3CHCH2* → CH3CHCH2(g)", "values": "as above"}, {"step": "CH2CCH2* → CH2CCH2(g)", "rev-vdW-DF2": [1.75, 1.75, -0.7, 2.4, 4.6], "r²SCAN+rVV10": [1.97, 1.97, -3.0, 0.5, 2.9], "optB88-vdW": [1.63, 1.63, 0.6, 3.5, 5.5], "RPBE": [0.88, 0.88, 8.6, 10.1, 11.1], "log10_prefactor": 17.8}, {"step": "Ni* → Ni(s)", "values": "as above"}]}, "by_thermodynamics": {"about": "Each reactant's most favourable overall reaction by itself or with the film, whatever its rate, among the calculated solids and this network's gases, by rev-vdW-DF2's free energy at 300 °C.", "Ni(CH2CHCH2)2": {"reaction": "12/7 Ni2Si(s) + Ni(CH2CHCH2)2(g) → 1/7 Ni31Si12(s) + 7/2 C(s) + 5/2 CH4(g)", "electronic energy, and free energy at 200, 300 and 400 °C with each gas at 1 bar, in eV": {"rev-vdW-DF2": [-4.05, -4.83, -4.98, -5.12], "r²SCAN+rVV10": [-4.15, -4.93, -5.08, -5.22], "optB88-vdW": [-4.08, -4.86, -5.01, -5.15], "RPBE": [-3.46, -4.24, -4.39, -4.53]}, "agreement": "The functionals agree on the sign at 300 °C, where they differ by up to 0.69 eV, or 14% of its mean size."}, "SiH4": {"reaction": "Ni2Si(s) + SiH4(g) → 2 NiSi(s) + 2 H2(g)", "electronic energy, and free energy at 200, 300 and 400 °C with each gas at 1 bar, in eV": {"rev-vdW-DF2": [-0.6, -1.09, -1.18, -1.27], "r²SCAN+rVV10": [-0.51, -1.0, -1.09, -1.19], "optB88-vdW": [-0.48, -0.97, -1.06, -1.16], "RPBE": [-0.32, -0.81, -0.9, -0.99]}, "agreement": "The functionals agree on the sign at 300 °C, where they differ by up to 0.28 eV, or 26% of its mean size."}, "H2": "none"}, "decomposition_in_the_gas": {"method": "Single points in Gaussian bases in our DFT code, on PBE0-D3(BJ) structures, for the single steps that a search with the learned potential OrbMol-v2 found likeliest. Saddles have transition-state theory's rates, and bonds that break without one a ceiling, from rejoining at every collision. The rates are for 10 Pa of the vapour in 100 Pa of N2, and are forward ones alone, so less is lost where the products rejoin. Surfaces, chains and routes of several steps aren't counted, and can be far faster. Against 5 measured rates of silanes' and aluminium alkyls' eliminations at high pressure, the rates were off by a mean factor of 18.1 in ωB97M-V, 19.8 in PBE0-D3(BJ) and 86.0 in r²SCAN-D4. As free-energy barriers, in ωB97M-V, 8 differences between them of over 0.2 eV (0.68 on average) were 29% off, and 100% had the right sign. So ωB97M-V missed our pass mark (tenfold, with differences under 50% off and 85% right in sign). No transition metal's rate was checked, nor the slowing at low pressure. These rates aren't in the simulation.", "Ni(CH2CHCH2)2": {"fastest_at_400_°C": "Ni(CH2CHCH2)2 → Ni + CH2CHCH2CH2CHCH2", "doubts": ["Some of these results are doubtful; see the notes after them."], "log10 of a ceiling on the calculated channels' forward rate per second at 200, 300 and 400 °C": {"ωB97M-V": [-9.1, -4.5, -1.2], "PBE0-D3(BJ)": [-11.0, -6.0, -2.5], "r²SCAN-D4": [-18.6, -11.8, -7.0], "ωB97M(2)": [-25.7, -17.7, -12.1], "CCSD(T)": [-18.4, -12.1, -7.7]}, "notes_on_the_results": {"doubts": ["The fastest channel, Ni(CH2CHCH2)2 → Ni + CH2CHCH2CH2CHCH2, needs a change of spin, so its real rate may be lower by many powers of ten.", "ωB97M-V's energy of Ni(CH2CHCH2)2 → Ni + CH2CHCH2CH2CHCH2 is 84 kJ/mol below CCSD(T)'s 334 (both electronic), so the main value is unsure.", "The energy of Ni(CH2CHCH2)2 → Ni + CH2CHCH2CH2CHCH2 by ωB97M(2) lies 66 kJ/mol outside the other functionals' 250 to 357 (all electronic). Either side may be wrong."]}}, "SiH4": {"fastest_at_400_°C": "SiH4 → SiH2 + H2", "doubts": ["This molecule is one of the check's. At 837 °C and high pressure, ωB97M-V's rate for single molecules is 7.4 times too slow."], "log10 of the calculated channels' forward rate per second at 200, 300 and 400 °C": {"ωB97M-V": [-13.9, -9.4, -6.3], "PBE0-D3(BJ)": [-14.8, -10.2, -6.9], "r²SCAN-D4": [-15.2, -10.5, -7.2], "ωB97M(2)": [-14.9, -10.2, -7.0], "CCSD(T)": [-14.4, -9.8, -6.7]}}, "H2": {"fastest_at_400_°C": "H2 → 2 H", "log10 of a ceiling on the calculated channels' forward rate per second at 200, 300 and 400 °C": {"ωB97M-V": [-39.8, -31.6, -25.8], "PBE0-D3(BJ)": [-38.0, -30.1, -24.5], "r²SCAN-D4": [-39.4, -31.3, -25.6], "ωB97M(2)": [-39.8, -31.6, -25.8], "CCSD(T)": [-40.2, -31.9, -26.1]}}}}, "simulated_growth": {"about": "Simulated every 25 °C. Growth is the metal's atoms a nm² in the last cycle, and counts from 0.15. It's unlimited, as in chemical vapour deposition, if it's over 30 or if a dose of the precursor by itself still deposits over a quarter as much after 200 to 1,900 s of it, on the shared steps, which lack any traps or routes that this cycle's add. That deposit may then still be changing, by tenfold or more. What one reactant deposits otherwise is named at about that share, and etching is a net loss of the metal. Such rates assume an endless supply of gas. Self-limited growth needn't be saturated, since the cycle may clear the residues that stop a reactant by itself. A window is where growth is self-limited, the metal's share of the deposit is within 9 at.% of the film's, the precursor doesn't go on depositing with its residues, and no foreign solid is named. One is named only if it's favoured at the end of every dose (in unlimited growth, of the precursor's), among the elements and the incomplete set of compounds, nearly all binary, that were calculated. The face also has to hold over one atom a nm² of each of its foreign elements, even if only in whole ligands, so a solid may be favoured within a window too. Of several, the one that gains most for each of its atoms is named, though another may be more stable. Wherever growth passed those tests as self-limited, up to five cycles were also run with the precursor's dose 100 times as long, and likewise with that of any co-reactant with Al or Zn. The precursor's part of a deposit is its metal, and that co-reactant's is all the rest. Unless that part was then under 4.5 atoms a nm², or under 7.5 times the usual growth, whole runs followed with the dose 10 and 100 times as long, and one that swings gives its mean. A rise from one length to the next is steep if each usual dose's length adds over 0.15 atoms a nm², and over a quarter of the usual growth. Growth doesn't count as self-limited where that part passes 45 atoms a nm² (80 for the precursor on a metal, with a co-reactant of Si or B, or with one of Al or Zn where the precursor alone deposits under 0.15) with or after a steep rise, even if it then levels off. Where the hundredfold dose gave under 45, but over 13.5 and over 22.5 times the usual growth, a dose 1,000 times as long was run too, which counts only if its own rise is steep. All those runs start from the clean face, which a longer dose can poison sooner, so a rise can be missed. The amounts are given up to 400 °C, and not for the further runs. All four functionals put every checked deposition from a halide, a carbonyl or RuO4 too far uphill, by about half of its enthalpy's mean size, so a lack of growth, or etching, may be false even where they agree.", "doubt": "Any metal from the precursor by itself grows at this compound face's rates, though it would soon cover the face, so such growth may be false. As the precursor lands, a ligand already lets go of much of its hold on the metal, so its binding includes that, and its first barriers aren't those of the whole molecule. Whether a search finds such a form is partly chance, and can make similar precursors' binding differ by over 2 eV. The precursor's carbon has no sink in the model's main runs, so any that stays shuts the face, and limits the growth by assumption. A lack of deposition by the precursor alone, or a window's upper end, is therefore no sign that it's stable. In the other limit, if its carbon can also become graphite with no barrier, which may be too easy, the precursor alone first goes on depositing at 125 °C in rev-vdW-DF2. Only bare C atoms and chains become graphite, so any other fragments can jam the face, and delay that by over 100 K. Growth counts as self-limited at 175 °C in r²SCAN+rVV10; 200 °C in optB88-vdW, but may not be saturated, since at up to 100 K less the deposit rises steeply with a longer dose. In rev-vdW-DF2 at 175 to 300 °C a dose converts or removes nearly all of the main solid in the one layer within reach, so with a deeper reach it might go on. Near or below the simulated amounts of Si*, DFT's layers rebuild the face or react, so their saturation is unsure, and a real face may go on reacting.", "rev-vdW-DF2": {"outcomes": {"50 to 150 °C": "self-limited growth, off the film's composition", "175 to 300 °C": "unlimited growth, off the film's composition, with solid C favoured; a dose converts or removes nearly all of the main solid within reach, so the amounts may depend on that assumed depth", "325 to 650 °C": "unlimited growth, off the film's composition, with solid C favoured"}, "°C": [100, 150, 200, 250, 300, 350, 400], "Ni in a cycle": [4.3, 10, 48, 93, 580, 7600, 93000], "Si in a cycle": [8.5, 20, 96, 190, 1200, 15000, 190000], "Ni from the precursor alone, with no sink for its carbon": [0, 0.32, 1.7, 21, 460, 180000, 170000], "the same if its residues can form solids": [0, 0.43, 2.7, 23, 500, 180000, 170000], "Ni from the precursor alone, if its residues can form solids, and its carbon graphite, with no barrier": [0, 1.9, 5.6, 45, 750, 180000, 170000], "atoms a nm² in a cycle with longer doses of Ni(CH2CHCH2)2": {"125 °C": {"times as long": [1, 10, 100], "Ni": [5.6, 12, 44], "Si": [11, 25, 87]}}, "C left in broken ligands by its first dose": [8.7, 2.9, 3.9, 4.0, 5.6, 3.9, 7.3]}, "r²SCAN+rVV10": {"outcomes": {"50 to 125 °C": "self-limited growth, off the film's composition", "150 °C": "growth, off the film's composition; the deposit rises steeply with a longer dose of Ni(CH2CHCH2)2, to several layers", "175 °C": "self-limited growth, off the film's composition", "200 to 325 °C": "unlimited growth, off the film's composition, with solid C favoured; a dose converts or removes nearly all of the main solid within reach, so the amounts may depend on that assumed depth", "350 to 650 °C": "unlimited growth, off the film's composition, with solid C favoured"}, "°C": [100, 150, 200, 250, 300, 350, 400], "Ni in a cycle": [4.0, 7.0, 45, 100, 410, 3000, 23000], "Si in a cycle": [8.0, 14, 90, 200, 820, 6100, 46000], "Ni from the precursor alone, with no sink for its carbon": [0.0054, 0.42, 0.83, 12, 260, 2900, 23000], "the same if its residues can form solids": [0.0053, 0.43, 0.97, 15, 280, 3200, 25000], "Ni from the precursor alone, if its residues can form solids, and its carbon graphite, with no barrier": [0, 1.8, 7.5, 56, 620, 5600, 170000], "atoms a nm² in a cycle with longer doses of Ni(CH2CHCH2)2": {"150 °C": {"times as long": [1, 10, 100], "Ni": [7.0, 24, 70], "Si": [14, 49, 140]}, "175 °C": {"times as long": [1, 10, 100], "Ni": [17, 52, 150], "Si": [34, 100, 310]}}, "C left in broken ligands by its first dose": [9.0, 8.6, 6.1, 5.7, 10, 8.8, 7.0]}, "optB88-vdW": {"outcomes": {"50 to 150 °C": "self-limited growth, off the film's composition", "175 °C": "growth, off the film's composition; the deposit rises steeply with a longer dose of Ni(CH2CHCH2)2, to several layers", "200 °C": "self-limited growth, off the film's composition; a dose converts or removes nearly all of the main solid within reach, so the amounts may depend on that assumed depth", "225 to 300 °C": "unlimited growth, off the film's composition, with solid C favoured; a dose converts or removes nearly all of the main solid within reach, so the amounts may depend on that assumed depth", "325 to 650 °C": "unlimited growth, off the film's composition, with solid C favoured"}, "°C": [100, 150, 200, 250, 300, 350, 400], "Ni in a cycle": [4.6, 5.8, 17, 68, 1400, 23000, 170000], "Si in a cycle": [9.1, 12, 34, 140, 2700, 47000, 340000], "Ni from the precursor alone, with no sink for its carbon": [0, 0.13, 0.018, 0.028, 950, 180000, 170000], "Ni from the precursor alone, if its residues can form solids, and its carbon graphite, with no barrier": [0, 2.5, 4.7, 73, 2000, 180000, 170000], "atoms a nm² in a cycle with longer doses of Ni(CH2CHCH2)2": {"175 °C": {"times as long": [1, 10, 100], "Ni": [7.8, 30, 59], "Si": [16, 59, 120]}, "200 °C": {"times as long": [1, 10, 100], "Ni": [17, 55, 160], "Si": [34, 110, 320]}}, "C left in broken ligands by its first dose": [8.6, 1.5, 2.4, 2.5, 6.8, 4.2, 6.0]}, "RPBE": {"outcomes": {"50 to 75 °C": "self-limited growth, off the film's composition", "100 to 400 °C": "unlimited growth, off the film's composition, with solid C favoured", "425 to 600 °C": "unlimited growth, off the film's composition", "625 to 650 °C": "unlimited growth, off the film's composition, with solid C favoured"}, "°C": [100, 150, 200, 250, 300, 350, 400], "Ni in a cycle": [2.7, 3.8, 4.4, 17, 70000, 150000, 150000], "Si in a cycle": [5.5, 7.7, 8.8, 34, 86000, 160000, 160000], "Ni from the precursor alone, with no sink for its carbon": [8.0, 230, 4000, 35000, 130000, 170000, 170000], "Ni from the precursor alone, if its residues can form solids, and its carbon graphite, with no barrier": [8.0, 230, 4000, 35000, 130000, 180000, 170000], "C left in broken ligands by its first dose": [6.3, 0.59, 0.0096, 0.04, 0.19, 0.79, 0.3]}, "rev-vdW-DF2, if every adsorbate crowds every other": {"50 to 325 °C": "no growth of Ni2Si", "350 to 650 °C": "unlimited growth, off the film's composition, with solid C favoured"}}, "one_simulated_cycle": {"about": "Cycle 3 of rev-vdW-DF2's simulation at 100 °C, on each nm². Only the largest amounts are given.", "doses": [{"dose": "Ni(CH2CHCH2)2", "gases_given_off_less_taken_up": {"Ni(CH2CHCH2)2(g)": -4.3, "CH3CHCH2(g)": 3.5, "CH2CCH2(g)": 0.44}, "left_after_its_purge": {"Si*": 11, "CH2CHCH*": 3.0, "CH2CHCH2*": 0.8, "SiCH2CHCH2*": 0.78}, "change_in_solids": {"NiSi(s)": 4.5, "NiSi2(s)": -0.18}}, {"dose": "SiH4", "gases_given_off_less_taken_up": {"H2(g)": 15, "SiH4(g)": -8.5, "CH3CHCH2(g)": 1.8}, "left_after_its_purge": {"Si*": 15, "CH2CHCH2*": 2.7}, "change_in_solids": {"NiSi2(s)": 4.5, "NiSi(s)": -4.5}}, {"dose": "H2", "gases_given_off_less_taken_up": {"H2(g)": -3.1, "CH3CH2CH3(g)": 1.6, "CH3CHCH2(g)": 1.1, "C2H6(g)": 0.035, "C2H4(g)": 0.0097}, "left_after_its_purge": {"Si*": 15}, "change_in_solids": {}}]}, "simulated_window_up_to_400_°C": {"rev-vdW-DF2": "none", "r²SCAN+rVV10": "none", "optB88-vdW": "none", "RPBE": "none", "agreement": "No functional has one.", "rev-vdW-DF2, if every adsorbate crowds every other": "none", "self-limited growth, without the window's other conditions": {"rev-vdW-DF2": "50 to 150 °C", "r²SCAN+rVV10": "50 to 125 and 175 °C", "optB88-vdW": "50 to 150 and 200 °C", "RPBE": "50 to 75 °C"}}}